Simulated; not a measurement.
{"formula": "La3Bi2Te", "space_group": "P-3m1", "property": "relaxed structure and formation energy", "method": {"name": "r²SCAN+rVV10", "program": "our DFT code"}, "notes": ["A learned potential took the relaxation's first steps, and DFT finished it. No distortion of lower symmetry was looked for, except any that an order of spins or orbitals brings, so the crystal may be unstable against one.", "The values with spin–orbit coupling rest on a further run, with no atom moved. All the others leave it out. In our tests on six compounds, our DFT code and VASP differed by 0.01 eV per atom on average in the coupling's effect on the formation energy.", "The hull is built from a list of measured and predicted phases of these elements, in the same method. Most of those were relaxed by a learned potential and then loosely by DFT, which in a few left the potential's cell as it was.", "Without spin–orbit coupling, which lowers free atoms of Tl, Pb, Bi and Po, the cohesive energy is too high.", "The states at the Fermi level are averaged over about 0.1 eV.", "A label such as La1 counts that element's sites, in the structure's order.", "The formation energy is relative to double hcp La, rhombohedral Bi and trigonal Te."], "values": {"formation_energy_eV_per_atom": -1.503, "energy_above_hull_meV_per_atom": 7, "cohesive_energy_eV_per_atom": 4.88, "band_gap_eV": 0.0, "states_at_fermi_level_per_eV_per_atom": 0.36, "unenhanced_sommerfeld_coefficient_mJ_per_K2_per_mol_of_atoms": 0.84, "density_g_per_cm3": 7.5, "volume_Å3_per_atom": 35.49, "magnetic_order": "none", "formation_energy_with_spin_orbit_eV_per_atom": -1.491, "band_gap_with_spin_orbit_eV": 0.0, "states_at_fermi_level_with_spin_orbit_per_eV_per_atom": 0.37, "dimensions_of_bonding": 3, "is_polar": false, "nearest_neighbours_Å": {"La–Bi": 3.27, "La–Te": 3.29}, "neighbours": {"La1": "6 Bi at 3.30 Å [octahedron]", "La2": "3 Bi at 3.27 Å and 3 Te at 3.29 Å", "Bi": "6 La (3 at 3.27 and 3 at 3.30 Å) [octahedron]", "Te": "6 La at 3.29 Å [TeLa₆ octahedron]"}, "lowest_mixture_of_other_formulas": [{"formula": "La4Bi3Te", "space_group": "I4/mmm", "share_of_atoms": 0.667, "formation_energy_eV_per_atom": -1.465, "structure_is_from": "Alexandria"}, {"formula": "La2BiTe", "space_group": "I4_1/amd", "share_of_atoms": 0.333, "formation_energy_eV_per_atom": -1.598, "structure_is_from": "Alexandria"}], "energy_above_that_mixture_meV_per_atom": 6}, "structure": {"cell": {"a": 4.654, "c": 11.352}, "sites": [["La", "1a", 0, 0, 0], ["La", "2d", "1/3", "2/3", 0.3326], ["Bi", "2d", "1/3", "2/3", 0.8312], ["Te", "1b", 0, 0, 0.5]], "relaxed_in": "r²SCAN+rVV10", "before_relaxation": {"source": "a calculated one from the Open Quantum Materials Database", "space_group": "P-3m1", "cell": {"a": 4.653, "c": 11.409}, "sites": [["La", "1a", 0, 0, 0], ["La", "2d", "1/3", "2/3", 0.3343], ["Bi", "2d", "1/3", "2/3", 0.8318], ["Te", "1b", 0, 0, 0.5]]}}, "notes_on_the_results": {"notes": ["Through its 3 Te, La2 shares edges with 3 La, and corners with 9 La (La–Te–La 90 to 180°). That count leaves out Bi.", "The crystal lies 7 meV per atom above another structure of this formula, one from OQMD in space group Immm. That structure has a formation energy of −1.510 eV per atom and 35.4 Å³ per atom, and is listed with 6 atoms in its primitive cell. On its own mesh of k-points, that structure's gap is zero in r²SCAN+rVV10.", "No lower state came from starting with parallel spins."], "on_the_method": {"known_error": "On compounds with a large volume per atom in our tests, it missed measured formation enthalpies by 0.06 eV per atom and volumes by 1.7% on average. Its competing phases and elements may have used any of our builds. Put on one zero, their energies agreed within 0.13 meV per atom in nine of ten, but about one magnetic run in fifty ended in another state."}}, "run_times": {"relaxation_and_ground_state": ["The learned potential PET-MAD, first guess at the structure, which DFT may not use (6 atoms): 11 s on 4 vCPUs (Intel Xeon).", "Our DFT code, r²SCAN+rVV10 single point, 4 runs (6 atoms): from 9 s (144 k-points, light settings) to 13 s (144 k-points, spin-polarised, light settings) on 4 vCPUs (Intel Xeon), summing to 42 s.", "Our DFT code, r²SCAN+rVV10 relaxation, 2 runs (6 atoms, 5 steps): 13 s (243 k-points) and 18 s (540 k-points) on 16 vCPUs (Intel Xeon).", "Our DFT code, r²SCAN+rVV10 single point with band energies (6 atoms, 243 k-points, bands at 139 k-points): 10 s on 16 vCPUs (Intel Xeon).", "Our DFT code, r²SCAN+rVV10 single point with density of states (6 atoms, 144 k-points, 1,152-point k-mesh for the density of states): 8 s on 16 vCPUs (Intel Xeon).", "Our DFT code, r²SCAN+rVV10+SOC single point with density of states (6 atoms, 144 k-points, 1,152-point k-mesh for the density of states): 37 s on 16 vCPUs (Intel Xeon).", "Together these used 26 vCPU-minutes."]}}